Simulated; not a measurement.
{"film": "amorphous In–Ga–Zn oxide (In:Ga:Zn = 3:1:1)", "defect": "one N in place of an O", "series": "N atoms in place of O in amorphous In–Ga–Zn oxide (In:Ga:Zn = 3:1:1), from site to site", "method": "Plane-wave PAW DFT in our DFT code, at the one k-point (¼, ¼, ¼) and at the film's own fixed lattice. r²SCAN found the structures, with the middle of a smooth cutoff at 330 eV in the searches and then at 540 eV. HSE06, DD-PBE0 and HISS are single points at those structures, at 510 eV. DD-PBE0 has 1/ε∞ = 0.26 of exact exchange, by the film's calculated ε∞, and HISS is a double range-separated hybrid. An even number of electrons was relaxed without spin, and then tested for a lower magnetic state in r²SCAN, but not in the hybrids. \"HSE06, relaxed\" is no single point, but has each structure converged again in HSE06. At each charge DFT relaxed starting structures about the site. Where a first round of those gave a form of the wanted sort, with an even number of electrons, a learned potential proposed more. The lowest form of that sort was taken, which needn't be the lowest in the cell. Where hops were searched, it then settled, step by step, into any lower minimum that it reaches with its charge kept, either over less than 0.2 eV or, if that minimum is no hop away, by a way no higher than its lowest hop. The film wasn't annealed about it. At −1 it's the ion N³⁻ at the chosen O's site, or within 2.5 Å of it. At 0 that N has one hole, and at +1 it's bonded to a neighbouring O, wherever the two then lie. A lone N with two holes, or one that is bonded to several O, wasn't searched. A single hole counts as trapped if two atoms have at least 0.45 of its spin in r²SCAN, by Hirshfeld's moments. r²SCAN tends to spread a hole, and to distort the film too little about it. It may find none where a hybrid would, and the hybrids' single points may bind one too weakly. That, or a missed form, would make the correlation energy U too low. A formation energy has the Fermi level at the same method's conduction edge, counts N from ½N₂ and O from ½O₂ at rest, and has Kumagai and Oba's correction for a charge's images. A level (q/q′) is the Fermi level at which those charges' lowest forms tie. Unless they say otherwise, levels are counted from the same method's conduction edge in the perfect cell, with its atoms at rest, so a positive one is in the band. The valence edge is that cell's highest filled level, and a level under it means that the holes would rather be in the band. Two charges' forms may lie at different places, and what is calculated from both then includes the energy of that move. The edges are from a 2×2×2 mesh through Γ. Electrons that spread over more than a quarter of the atoms are the band's, and give no value. Atoms' charges and spins, lengths and harmonic wavenumbers are r²SCAN's, the last with all but the defect's own atoms held. A free energy adds the ideal gases, those atoms' modes and an O₂'s spin states, less the chosen O's three modes for each O of the film that those atoms include or replace, and no other change in the film's vibrations or edges. To see whether the glass itself had relaxed, each of r²SCAN's forms was undone and relaxed, which can miss a gain. A form one hop away wasn't, and may include one. It's the end of a hop that was recorded, and others may end lower. In, Ga and Zn count as bonded to O, F or N within 2.65, 2.35 and 2.5 Å, and to Cl within 0.35 more. Two anions are bonded within 2.1 Å, or 2.3 with Cl. A metal's count of O leaves out an added O₂. Its bond to O is broken or made if it passes that length by 0.15 Å on both sides. Coordinates are in Å from the middle of the defect's anions, or from the O that has most of a lone hole, as are a form's distances to the chosen site and to other forms. The film's change leaves out any atom that is added or taken out, with its bonds.", "film's_making": "The film is modelled by 8 cubic, periodic and stoichiometric cells of 168 atoms, with no surface and no hydrogen of their own. A learned potential cooled each from a melt, at 10 K/ps from 1,900 to 700 K, at no pressure. r²SCAN relaxed the cells to zero pressure, though a cube keeps a shear stress of about 1 GPa, and aged them: it put a vacancy (neutral, and +2) or a proton at each O, or a hydride beside each metal atom, relaxed, undid that and relaxed again, and kept any form that was over 0.04 eV lower with no O–O or metal–metal bond. A wider search can still find lower ones. A sputtered or ALD film isn't made so, and its structure may differ.", "known_errors": "At 30 sites of ten such defects in three compositions, r²SCAN's search was repeated with up to twice the starts and other random shakes. Of their 55 forms, 51 kept their energy within 0.05 eV. The other four differed by 0.3 to 0.5 eV (20 to 35% of r²SCAN's mean gap), two each way, so a search can miss a lower form. In cells four times as large, relaxed again in r²SCAN at the lower cutoff and with no new search, 55 formation energies moved by 0.13 eV, and 39 levels by 0.12 (root mean squares; both about 9% of that gap). Those of charged added O, of two holes and of two trapped electrons moved by up to 0.5. At the same structures, 16 r²SCAN levels differed in VASP by 0.04 eV, and 47 formation energies by 0.08 (root mean squares; 3 and 6% of that gap). From each method's conduction edge, 27 two-electron levels of added O, and of N, F or Cl in an O's place, lay on average 0.60 eV higher in r²SCAN than in the RPA with G₀W₀'s edge, and 0.42 higher in HSE06 (20 and 14% of G₀W₀'s gap). DD-PBE0's and HISS's differed from the RPA's by 2 and 4% of it (root mean squares).", "lab_check": "No energy or level of this defect in an amorphous film was compared with a measurement, so those and their trends with composition are unchecked. In crystals, the enthalpies of making Zn₃N₂, GaN and InN from their metals' oxides and N₂, with O₂ given off, were compared with measured ones, at 298 K and with r²SCAN's harmonic modes. HSE06's were 8% too low (0.39 eV for each N; a root mean square), which misses our bar of 0.2 eV, DD-PBE0's 8%, r²SCAN's 6% and HISS's 3%. HSE06's changes between metals were off by 22% of the measured changes, within our bar of 50%. In crystalline ZnO, the (0/−1) level's depth under the conduction edge was compared with a measured optical threshold. HSE06's was 45% too shallow (0.95 eV), which misses our bar of 0.3 eV, r²SCAN's 72%, DD-PBE0's 30% and HISS's 27%, though a threshold can overstate a level's depth. There HSE06 puts most of the neutral form's hole on N, as is observed. The level's change between oxides is unchecked. HSE06's gap of amorphous InGaZnO₄ is 21% under measured ones, and DD-PBE0's and HISS's are 8 to 9% over.", "cell": {"atoms": "In42 Ga14 Zn14 O98", "side_Å": 12.91, "film's_density_g/cm³": 6.27}, "site": "cell 7, site 151 (In4), an O that was chosen at random, apart from its cell's others", "that_O_in_the_perfect_film": {"its_metals_(and_how_many_O_each_has)": "In at 2.12 Å (5 O), In at 2.24 Å (5 O), In at 2.34 Å (6 O), In at 2.37 Å (6 O)", "Bader_charge_e": -1.31, "electron's_potential_energy_over_the_mean_at_O_eV": 0.04, "atoms_within_3.5_Å_of_it_xyz": "O 0.00 0.00 0.00; In 1.17 0.10 -1.76; In -0.09 -2.09 0.78; In -0.81 1.87 1.15; In -2.16 -0.16 -0.95; In 2.37 0.11 1.36; O -1.94 -1.96 -0.05; O -0.84 0.76 -2.55; O 1.13 1.73 2.00; O -2.62 1.09 0.61; O 1.51 -1.60 1.93; O 2.90 -0.76 -0.63; O 0.32 3.06 -0.29"}, "cell's_gap_eV": {"r²SCAN": 1.14, "HSE06": 2.19, "DD-PBE0": 2.97, "HISS": 3.07, "HSE06, relaxed": 2.24}, "calculated_static_permittivity_in_the_correction": 13.9, "charges": [{"charge": "+1", "starting_structures": "31", "it_is": "N bonded to an O", "bonds": ["O–N at 1.477 Å"], "its_anions": [{"atom": "O", "its_metals_(and_how_many_O_each_has)": "In at 2.08 Å (5 O), In at 2.19 Å (6 O)", "Bader_charge_e": -0.88}, {"atom": "N", "its_metals_(and_how_many_O_each_has)": "In at 2.17 Å (4 O), In at 2.18 Å (4 O), In at 2.23 Å (5 O)", "Bader_charge_e": -0.87}], "from_the_chosen_site_Å": 0.76, "film's_change": {"furthest_move": "O by 1.84 Å", "move_over_0.5_Å": "10 O, 1 Zn, 5 In and 1 Ga", "bonds_broken": "4 In–O, 2 Ga–O and 3 Zn–O", "bonds_made": "4 In–O, 1 Ga–O and 2 Zn–O"}, "atoms_within_3.5_Å_xyz": "O 0.68 0.14 -0.24; N -0.68 -0.14 0.24; In 0.68 0.10 -2.32; In 1.87 0.00 1.60; In -0.69 -2.27 0.68; In -1.47 1.64 1.31; In -2.47 -0.22 -0.99; O 0.58 1.67 2.15; O 1.25 -2.02 1.51; O -0.39 2.93 -0.19; O -1.35 0.72 -2.72; O -2.54 -2.15 -0.27; O 0.50 -1.91 -2.77; O 1.46 2.06 -2.36; O -3.32 0.75 0.67; O 3.01 1.65 0.61", "its_own_atoms'_wavenumbers_cm⁻¹": [868, 594, 552, 465, 314, 243], "highest_filled_Kohn–Sham_level,_where_it's_over_the_valence_edge_and_lies_at_the_defect,_from_the_conduction_edge_eV": {"r²SCAN": -0.75, "HSE06": -1.65, "DD-PBE0": -2.43, "HISS": -2.49, "HSE06, relaxed": -1.55}, "formation_energy_eV": {"r²SCAN": 4.89, "HSE06": 4.8, "DD-PBE0": 5.15, "HISS": 5.23, "HSE06, relaxed": 4.81}, "of_which_the_images'_correction_in_r²SCAN_eV": 0.09, "to_add_for_a_free_energy_eV": {"against": "1 bar of N₂ and 0.2 bar of O₂"}}, {"charge": "0", "starting_structures": "8, of which 2 shared their charge with a band, or had no bond to hold it", "its_anions": [{"atom": "N", "its_metals_(and_how_many_O_each_has)": "In at 2.14 Å (4 O), In at 2.23 Å (4 O), In at 2.28 Å (5 O), In at 2.60 Å (5 O)", "Bader_charge_e": -1.21, "spin": 0.69}], "atoms_with_at_least_0.1_of_the_hole's_spin": [{"atom": "N", "its_metals_(and_how_many_O_each_has)": "In at 2.14 Å (4 O), In at 2.23 Å (4 O), In at 2.28 Å (5 O), In at 2.60 Å (5 O)", "Bader_charge_e": -1.21, "spin": 0.69, "is_the_defect's_own_atom": true}], "from_the_chosen_site_Å": 0.08, "film's_change": {"furthest_move": "In by 0.23 Å"}, "atoms_within_3.5_Å_xyz": "N 0.00 0.00 0.00; In 1.16 0.08 -1.80; In -0.13 -2.12 0.69; In -0.82 1.84 1.06; In -2.40 -0.21 -0.96; In 2.38 0.10 1.30; O -0.93 0.70 -2.51; O -2.00 -2.01 -0.13; O 1.15 1.73 1.94; O 1.49 -1.61 1.83; O -2.69 1.12 0.56; O 0.31 3.07 -0.36; O 2.93 -0.80 -0.70", "formation_energy_eV": {"r²SCAN": 4.81, "HSE06": 4.84, "DD-PBE0": 4.85, "HISS": 4.94, "HSE06, relaxed": 4.84}}, {"charge": "−1", "starting_structures": "25", "it_is": "a nitride ion", "its_anions": [{"atom": "N", "its_metals_(and_how_many_O_each_has)": "In at 2.12 Å (4 O), In at 2.20 Å (4 O), In at 2.27 Å (5 O), In at 2.31 Å (4 O), In at 2.49 Å (5 O)", "Bader_charge_e": -1.58}], "from_the_chosen_site_Å": 0.09, "film's_change": {"furthest_move": "In by 0.21 Å"}, "atoms_within_3.5_Å_xyz": "N 0.00 0.00 0.00; In 1.11 0.08 -1.80; In -0.14 -2.06 0.76; In -0.85 1.81 1.07; In -2.09 -0.18 -0.99; In 2.17 0.11 1.21; O -2.04 -1.99 -0.04; O 1.09 1.77 2.02; O -0.87 0.80 -2.69; O 1.53 -1.67 1.90; O -2.73 1.12 0.50; O 2.91 -0.82 -0.71; O 0.27 3.09 -0.33", "its_own_atoms'_wavenumbers_cm⁻¹": [569, 506, 398], "highest_filled_Kohn–Sham_level,_where_it's_over_the_valence_edge_and_lies_at_the_defect,_from_the_conduction_edge_eV": {"r²SCAN": -0.65, "HSE06": -1.49, "DD-PBE0": -2.26, "HISS": -2.26, "HSE06, relaxed": -1.56}, "formation_energy_eV": {"r²SCAN": 4.36, "HSE06": 4.1, "DD-PBE0": 3.78, "HISS": 3.91, "HSE06, relaxed": 4.07}, "of_which_the_images'_correction_in_r²SCAN_eV": 0.11, "to_add_for_a_free_energy_eV": {"against": "1 bar of N₂ and 0.2 bar of O₂"}}], "between_the_charges'_forms_in_r²SCAN_Å": {"+1 and 0": 0.7, "+1 and −1": 0.7, "0 and −1": 0.1}, "levels_from_the_conduction_edge_eV": {"(+1/−1)": {"r²SCAN": -0.27, "HSE06": -0.35, "DD-PBE0": -0.69, "HISS": -0.66, "HSE06, relaxed": -0.37}, "(+1/0)": {"r²SCAN": -0.08, "HSE06": 0.03, "DD-PBE0": -0.3, "HISS": -0.3, "HSE06, relaxed": 0.03}, "(0/−1)": {"r²SCAN": -0.46, "HSE06": -0.74, "DD-PBE0": -1.07, "HISS": -1.03, "HSE06, relaxed": -0.76}}, "those_levels_over_the_valence_edge_eV": {"(+1/−1)": {"r²SCAN": 0.87, "HSE06": 1.84, "DD-PBE0": 2.28, "HISS": 2.41, "HSE06, relaxed": 1.87}, "(+1/0)": {"r²SCAN": 1.06, "HSE06": 2.22, "DD-PBE0": 2.67, "HISS": 2.78, "HSE06, relaxed": 2.27}, "(0/−1)": {"r²SCAN": 0.68, "HSE06": 1.45, "DD-PBE0": 1.9, "HISS": 2.05, "HSE06, relaxed": 1.47}}, "correlation_energy_U,_the_second_electron's_level_less_the_first's_eV": {"r²SCAN": -0.38, "HSE06": -0.77, "DD-PBE0": -0.76, "HISS": -0.73, "HSE06, relaxed": -0.8}, "stablest_of_these_charges_at_the_conduction_edge,_before_any_hop": {"r²SCAN": "−1", "HSE06": "−1", "DD-PBE0": "−1", "HISS": "−1", "HSE06, relaxed": "−1"}, "those_methods_agree_on_it": true, "formation_energy_of_this_site's_bare_vacancy,_before_any_settling_elsewhere,_by_charge_eV": {"+2": {"r²SCAN": 2.28, "HSE06": 2.27, "DD-PBE0": 2.96, "HISS": 3.17}, "0": {"r²SCAN": 3.51, "HSE06": 3.22, "DD-PBE0": 3.27, "HISS": 3.69, "HSE06, relaxed": 3.2}}, "energy_of_filling_it_from_½N₂,_with_electrons_at_the_conduction_edge_eV": {"from charge 0 to −1": {"r²SCAN": 0.85, "HSE06": 0.88, "DD-PBE0": 0.51, "HISS": 0.22, "HSE06, relaxed": 0.88}, "from charge +2 to −1": {"r²SCAN": 2.08, "HSE06": 1.83, "DD-PBE0": 0.82, "HISS": 0.73}}, "notes": ["At charge +1, the film doesn't go back once the defect is undone, but in r²SCAN stays 0.06 eV over where it began."], "note_on_the_runs": "A run of rough relaxations has up to four, with the time of all and the steps of the longest.", "run_times": ["rough r²SCAN relaxations of a search, in our DFT code, 32 runs (168 atoms): 61 to 2,065 s each on 4 vCPUs (AMD EPYC, Intel Xeon).", "relaxations with a learned potential, and not DFT, 2 runs (168 atoms): 6 to 7 s each on one shared H100.", "r²SCAN relaxation and single point, in our DFT code, 4 runs (168 atoms): 151 to 965 s each on 8 vCPUs (AMD EPYC, Intel Xeon).", "single points in HSE06, DD-PBE0, HISS, with the search for lower states, in our DFT code, 3 runs (168 atoms): 53 to 135 s each on one H100.", "HSE06 relaxation and single point, in our DFT code, 3 runs (168 atoms): 28 to 56 s each on one H100.", "r²SCAN force constants by finite differences, in our DFT code, 3 runs (168 atoms): 218 to 430 s each on 8 vCPUs (AMD EPYC).", "the molecule N₂ in each method, with its modes, in our DFT code (2 atoms): 130 s on 8 vCPUs (AMD EPYC).", "the molecule O₂ in each method, in our DFT code (2 atoms): 46 s on one H200.", "rough r²SCAN relaxations of a search, in our DFT code (168 atoms): 50 s on 8 vCPUs (AMD EPYC).", "r²SCAN relaxation and single point, in our DFT code (168 atoms): 13 s on one H200.", "single points in HSE06, DD-PBE0, HISS, with the search for lower states, in our DFT code (168 atoms): 40 s on one H200.", "HSE06 relaxation and single point, in our DFT code (168 atoms): 31 s on one H200.", "single points in r²SCAN, HSE06, DD-PBE0, HISS, with the search for lower states, in our DFT code (168 atoms): 127 s on one H200.", "single points in HSE06, with the search for lower states, in our DFT code (168 atoms): 43 s on one H200."]}